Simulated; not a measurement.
{"series": "The resistance of grain boundaries in V (bcc): symmetric tilt about [001]", "what_changes": "the tilt angle, which is 0° on (100). A member keeps its usual name, which may be another description of the same boundary.", "about": "These values are gathered from the members' own records, and the series may have further members that aren't given here. A pair of members is compared in the methods that have both. The methods disagree on it if two put it in opposite orders, each by more than any stated margin, and it's otherwise too close to tell if one is within that margin. Signs are counted likewise. A percentage is null where the mean size is within the margin. Agreement between methods doesn't show that they're right.", "quantities": [{"quantity": "the specific resistance at 300 K, in fΩ m²", "methods_and_checks": ["The resistance leaves out the perfect crystals' ballistic one. This method missed its lab check. As a share of what measured polycrystals show for each boundary crossed, which is itself uncertain by up to twofold, the median resistance of clean coincidence boundaries was about 90% in Al, 20% in Cu and 20% in Ni. Against less certain measurements it was about 50% in Au and 80% in Mo. Aluminium's coherent twin resisted 9 times as much as in its one measurement, in each of two programs. Earlier studies by this method missed too, as real boundaries in bulk metals resisted more than the calculated ones."], "members": [{"member": "Σ41 (910)[001] symmetric tilt boundary, at 12.7°"}, {"member": "Σ25 (710)[001] symmetric tilt boundary, at 16.3°"}, {"member": "Σ13 (510)[001] symmetric tilt boundary, at 22.6°"}, {"member": "Σ17 (410)[001] symmetric tilt boundary, at 28.1°"}, {"member": "Σ5 (310)[001] symmetric tilt boundary, at 36.9°"}, {"member": "Σ29 (730)[001] symmetric tilt boundary, at 46.4°"}, {"member": "Σ5 (210)[001] symmetric tilt boundary, at 53.1°"}, {"member": "Σ17 (530)[001] symmetric tilt boundary, at 61.9°"}, {"member": "Σ13 (320)[001] symmetric tilt boundary, at 67.4°"}, {"member": "Σ37 (750)[001] symmetric tilt boundary, at 71.1°"}, {"member": "Σ25 (430)[001] symmetric tilt boundary, at 73.7°"}]}]}